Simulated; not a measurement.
{"material": "amorphous Al₀.₈Pr₀.₂O₁.₅ on Si", "family": "amorphous insulators on silicon, germanium and other cubic channels", "design": {"channel": "Si", "host": "Al", "guest": "Pr", "share": 0.2, "nitrogen": 0}, "what": "one cell of amorphous Al₀.₈Pr₀.₂O₁.₅", "formula": "Al37Pr9O69", "method": "Quenched from the melt with the learned potential PET-MAD, which also gave the vibrations, and relaxed with its cell in r²SCAN (our DFT code). The gap with vibrations is from one snapshot, so its difference from the gap at rest is noisy. A gap is at Γ. It passes over one filled level for every 20 anions, and up to as many empty ones that are spread over fewer than ten atoms. Our DFT code is version 0.2.0, and VASP is version 6.6.1, in our patched build r10. PET-MAD gives forces in two ways, as the gradient of its energy and by a quicker direct prediction, which needn't agree with it. This cell was quenched with the gradient, and the glasses in the method's own check against measurements with the direct forces. The optical permittivity is from r²SCAN in VASP.", "check_against_measurements": {"summary": "This method failed its check, against internal photoemission from one group on 12 channels and photoemission from seven groups on silicon. Between channels, a change in the insulator's conduction edge over the channel's valence edge was 0.68 eV off (root mean square), where 0.5 was allowed and predicting no change gives 0.70. A change of insulator was 0.69 eV off for electrons, against 0.64, and 0.87 for holes, against 0.92. Without silica, both were about twice as far off as predicting no change. Against internal photoemission, the conduction edges of insulators other than silica lay 0.5 eV too low on silicon, on average, and 0.5 eV too high on germanium. Barriers for holes were 0.7 eV too high on average, and Al₂O₃'s and HfO₂'s on silicon 0.9 to 2.3 eV too high. Nine of the alloy channels weren't compared, SiGe among them. The channel's gap, which the barrier for electrons subtracts, is unchecked, as are the density, the permittivity and the bonds.", "properties": {}}, "known_limit": "Where our DFT code holds a lanthanide's 4f shell in the core, it uses pslibrary's PAW files with an added f projector. That projector was set by agreement with VASP, so a repeat in VASP isn't wholly independent.", "caveats": ["The learned potential treated Pr as La. DFT has Pr with its 4f shell in the core, so the edges leave out any 4f levels.", "By our own rule, a cell is partly crystallised if its cations' strongest Bragg peak is over half a perfect crystal's. Glassy ones have 0.15 to 0.4 of it, and some lie between.", "The hybrid's gaps of these glasses can miss those of real films by about 2 eV either way. Silica's is 9.9 eV against a measured 8.9 (Afanas'ev and Stesmans, 2000)."], "quench_ps": 13.8, "partly_crystallised": false, "density_g_cm3": 3.839, "optical_permittivity_zz": 2.989, "gap_ev": {"r2scan": 4.205, "hse06": 5.229, "dielectric_dependent_pbe0": 6.787, "dielectric_dependent_pbe0_with_vibrations": 6.497}, "cations": {"Al": {"anions_around": 4.27, "median_bond_angstrom": 1.783}, "Pr": {"anions_around": 7.667, "median_bond_angstrom": 2.49}}, "largest_force_left_ev_angstrom": 0.023, "structure_from_learned_potential": {"lattice_angstrom": [[11.411, 0.0, 0.0], [0.0, 11.411, 0.0], [0.0, 0.0, 11.411]], "sites_fractional": [["O", 0.7269, 0.7448, 0.1421], ["O", 0.0208, 0.8517, 0.6681], ["O", 0.7145, 0.5435, 0.7857], ["O", 0.7208, 0.0839, 0.3349], ["Al", 0.8268, 0.068, 0.0395], ["Al", 0.0529, 0.705, 0.1161], ["Al", 0.1902, 0.1747, 0.5365], ["Al", 0.4853, 0.3319, 0.7247], ["O", 0.2416, 0.3648, 0.1585], ["Pr", 0.5929, 0.6724, 0.6409], ["O", 0.9865, 0.0409, 0.328], ["Al", 0.615, 0.0518, 0.2153], ["Pr", 0.4854, 0.1752, 0.4621], ["O", 0.9786, 0.3957, 0.0665], ["Al", 0.6205, 0.4285, 0.4899], ["Al", 0.4374, 0.8909, 0.0501], ["Al", 0.0118, 0.8892, 0.9967], ["O", 0.8177, 0.3607, 0.2067], ["O", 0.0338, 0.8593, 0.1503], ["Al", 0.7417, 0.2553, 0.2977], ["O", 0.8638, 0.0266, 0.5537], ["Al", 0.843, 0.5603, 0.4406], ["O", 0.2981, 0.9477, 0.0765], ["Al", 0.0588, 0.3605, 0.6908], ["O", 0.5348, 0.5259, 0.9398], ["O", 0.4553, 0.8414, 0.658], ["Al", 0.7368, 0.9787, 0.6298], ["Pr", 0.5466, 0.7004, 0.2934], ["O", 0.8653, 0.2373, 0.4029], ["O", 0.7091, 0.3714, 0.0054], ["O", 0.4686, 0.3358, 0.1005], ["O", 0.8149, 0.1886, 0.9422], ["O", 0.9166, 0.1589, 0.1269], ["Al", 0.836, 0.5018, 0.7022], ["O", 0.1246, 0.4653, 0.7903], ["O", 0.0341, 0.7387, 0.9692], ["O", 0.1792, 0.0516, 0.6269], ["O", 0.2414, 0.1561, 0.3919], ["O", 0.5261, 0.5503, 0.4698], ["Al", 0.2262, 0.2726, 0.2848], ["Al", 0.8546, 0.0815, 0.4131], ["Al", 0.8462, 0.3027, 0.0612], ["O", 0.1824, 0.5784, 0.3816], ["Pr", 0.3227, 0.9797, 0.2841], ["O", 0.0737, 0.4359, 0.5462], ["O", 0.0697, 0.2854, 0.3064], ["O", 0.4062, 0.5562, 0.1994], ["O", 0.4815, 0.1102, 0.2775], ["Al", 0.3282, 0.6262, 0.0884], ["O", 0.7074, 0.9926, 0.0988], ["Al", 0.0076, 0.8887, 0.3022], ["Al", 0.9383, 0.4556, 0.2109], ["Pr", 0.9984, 0.0648, 0.7182], ["O", 0.6256, 0.3192, 0.7963], ["O", 0.6716, 0.1985, 0.1633], ["O", 0.9418, 0.4639, 0.3702], ["O", 0.3844, 0.9781, 0.4782], ["O", 0.2852, 0.2775, 0.6073], ["Al", 0.9917, 0.3261, 0.4426], ["Al", 0.0303, 0.1533, 0.2285], ["O", 0.4361, 0.734, 0.0501], ["Al", 0.7306, 0.8523, 0.0348], ["O", 0.921, 0.6302, 0.7155], ["Al", 0.3989, 0.5181, 0.8504], ["O", 0.877, 0.824, 0.3278], ["O", 0.3577, 0.7703, 0.3264], ["O", 0.2474, 0.8281, 0.7804], ["O", 0.452, 0.4973, 0.7045], ["Al", 0.5928, 0.2727, 0.0581], ["O", 0.1971, 0.676, 0.1577], ["O", 0.4489, 0.9434, 0.8987], ["O", 0.9472, 0.6161, 0.1861], ["Al", 0.694, 0.182, 0.8417], ["Al", 0.8271, 0.7077, 0.2478], ["O", 0.865, 0.9259, 0.9779], ["O", 0.6355, 0.3278, 0.379], ["Al", 0.509, 0.909, 0.5314], ["O", 0.1266, 0.2417, 0.7831], ["O", 0.2963, 0.1433, 0.9184], ["O", 0.6075, 0.0203, 0.559], ["O", 0.7635, 0.8218, 0.6405], ["Al", 0.656, 0.4463, 0.8837], ["Al", 0.5428, 0.6818, 0.9451], ["Pr", 0.3337, 0.477, 0.5196], ["Al", 0.2218, 0.7074, 0.3129], ["Al", 0.0845, 0.5848, 0.5008], ["Al", 0.2832, 0.2295, 0.7644], ["O", 0.6438, 0.7898, 0.9285], ["O", 0.3538, 0.3513, 0.3481], ["O", 0.0451, 0.2273, 0.5581], ["Pr", 0.1162, 0.6643, 0.7943], ["Al", 0.4436, 0.1004, 0.8801], ["O", 0.0863, 0.0079, 0.9412], ["O", 0.9458, 0.662, 0.499], ["Al", 0.905, 0.7585, 0.6279], ["O", 0.2869, 0.556, 0.9567], ["O", 0.1678, 0.1309, 0.1566], ["O", 0.9076, 0.3704, 0.7192], ["O", 0.4473, 0.688, 0.8236], ["O", 0.5187, 0.9172, 0.1769], ["Al", 0.396, 0.8322, 0.7973], ["Pr", 0.1667, 0.3677, 0.9669], ["O", 0.3585, 0.358, 0.8338], ["O", 0.1892, 0.6483, 0.5971], ["O", 0.7434, 0.0684, 0.7556], ["Al", 0.2093, 0.0585, 0.0184], ["O", 0.7474, 0.613, 0.3376], ["O", 0.4349, 0.171, 0.7415], ["Al", 0.3869, 0.4051, 0.2025], ["Pr", 0.2241, 0.8607, 0.5785], ["O", 0.5319, 0.3368, 0.5779], ["O", 0.5715, 0.1581, 0.9461], ["O", 0.7556, 0.4984, 0.5545], ["O", 0.1372, 0.8318, 0.3633], ["O", 0.5757, 0.7892, 0.4669]]}, "structure_after_r2scan": {"lattice_angstrom": [[11.289, -0.117, -0.076], [-0.117, 11.265, -0.156], [-0.076, -0.156, 11.469]], "sites_fractional": [["O", 0.72, 0.7387, 0.1369], ["O", 0.022, 0.8657, 0.6664], ["O", 0.7146, 0.5448, 0.7834], ["O", 0.7132, 0.0845, 0.335], ["Al", 0.8211, 0.0675, 0.0395], ["Al", 0.0541, 0.7049, 0.1133], ["Al", 0.1945, 0.1774, 0.5366], ["Al", 0.4754, 0.3245, 0.7204], ["O", 0.2468, 0.3561, 0.1569], ["Pr", 0.589, 0.6725, 0.6452], ["O", 0.9837, 0.0417, 0.3296], ["Al", 0.6101, 0.0518, 0.212], ["Pr", 0.4924, 0.1724, 0.4563], ["O", 0.9884, 0.3956, 0.0686], ["Al", 0.617, 0.4297, 0.4906], ["Al", 0.4357, 0.8886, 0.054], ["Al", 0.0088, 0.8888, 0.9978], ["O", 0.8224, 0.3634, 0.2057], ["O", 0.0334, 0.8605, 0.1509], ["Al", 0.7432, 0.2595, 0.295], ["O", 0.8636, 0.0288, 0.5501], ["Al", 0.8404, 0.5639, 0.4376], ["O", 0.2939, 0.9407, 0.0776], ["Al", 0.0624, 0.3638, 0.6896], ["O", 0.5332, 0.522, 0.9347], ["O", 0.4522, 0.8422, 0.6609], ["Al", 0.7381, 0.9793, 0.6269], ["Pr", 0.5477, 0.7019, 0.295], ["O", 0.8652, 0.2398, 0.4017], ["O", 0.7151, 0.3746, 0.0012], ["O", 0.4773, 0.3407, 0.1038], ["O", 0.8186, 0.1881, 0.9423], ["O", 0.9165, 0.1574, 0.1285], ["Al", 0.8359, 0.5062, 0.6993], ["O", 0.1378, 0.4694, 0.7845], ["O", 0.0349, 0.7373, 0.9677], ["O", 0.2002, 0.0739, 0.6512], ["O", 0.2431, 0.151, 0.3942], ["O", 0.5227, 0.5513, 0.474], ["Al", 0.2301, 0.2644, 0.2814], ["Al", 0.8505, 0.0823, 0.4114], ["Al", 0.8519, 0.3049, 0.0602], ["O", 0.1813, 0.5767, 0.3807], ["Pr", 0.3198, 0.9756, 0.2847], ["O", 0.0793, 0.4374, 0.5459], ["O", 0.074, 0.2861, 0.3088], ["O", 0.4069, 0.5569, 0.2043], ["O", 0.4749, 0.1149, 0.2667], ["Al", 0.3286, 0.6226, 0.0924], ["O", 0.699, 0.9893, 0.0942], ["Al", 0.0053, 0.8882, 0.3028], ["Al", 0.9476, 0.4568, 0.2131], ["Pr", 0.9911, 0.0733, 0.7213], ["O", 0.6228, 0.3158, 0.7921], ["O", 0.6752, 0.1982, 0.1599], ["O", 0.9463, 0.4688, 0.373], ["O", 0.3826, 0.9791, 0.4811], ["O", 0.289, 0.2846, 0.6096], ["Al", 0.9954, 0.3279, 0.4431], ["Al", 0.0294, 0.1514, 0.2308], ["O", 0.4371, 0.7306, 0.0509], ["Al", 0.7275, 0.8468, 0.0315], ["O", 0.9245, 0.6371, 0.7152], ["Al", 0.3928, 0.51, 0.848], ["O", 0.8713, 0.8241, 0.3235], ["O", 0.3578, 0.7729, 0.3285], ["O", 0.2464, 0.8354, 0.784], ["O", 0.4436, 0.4931, 0.7022], ["Al", 0.5984, 0.2761, 0.0571], ["O", 0.1973, 0.6747, 0.1595], ["O", 0.4506, 0.9431, 0.9063], ["O", 0.9481, 0.6169, 0.1853], ["Al", 0.6959, 0.1836, 0.8393], ["Al", 0.8232, 0.7036, 0.2412], ["O", 0.8612, 0.9227, 0.9799], ["O", 0.6359, 0.3303, 0.3767], ["Al", 0.5062, 0.9087, 0.535], ["O", 0.1182, 0.2431, 0.7857], ["O", 0.2926, 0.1393, 0.9223], ["O", 0.607, 0.0242, 0.5618], ["O", 0.7637, 0.8226, 0.6419], ["Al", 0.6569, 0.4458, 0.8797], ["Al", 0.5397, 0.6781, 0.9433], ["Pr", 0.3291, 0.4758, 0.5213], ["Al", 0.2211, 0.7066, 0.3153], ["Al", 0.0829, 0.5873, 0.4977], ["Al", 0.2724, 0.204, 0.7543], ["O", 0.6439, 0.7844, 0.9193], ["O", 0.3566, 0.3486, 0.3496], ["O", 0.0476, 0.2252, 0.5566], ["Pr", 0.1191, 0.6676, 0.7932], ["Al", 0.4412, 0.101, 0.8827], ["O", 0.0812, 0.0109, 0.9442], ["O", 0.9456, 0.6678, 0.4992], ["Al", 0.9069, 0.7638, 0.6277], ["O", 0.2862, 0.5505, 0.9601], ["O", 0.1706, 0.1253, 0.1652], ["O", 0.9091, 0.375, 0.713], ["O", 0.44, 0.6853, 0.8234], ["O", 0.5152, 0.9123, 0.1849], ["Al", 0.3964, 0.8324, 0.8006], ["Pr", 0.175, 0.3627, 0.9618], ["O", 0.357, 0.3487, 0.8347], ["O", 0.1884, 0.6584, 0.5945], ["O", 0.7564, 0.0714, 0.7534], ["Al", 0.209, 0.055, 0.023], ["O", 0.7447, 0.6094, 0.3319], ["O", 0.4303, 0.16, 0.7414], ["Al", 0.391, 0.4028, 0.2062], ["Pr", 0.2239, 0.8704, 0.5859], ["O", 0.5334, 0.3341, 0.5776], ["O", 0.5746, 0.1594, 0.9439], ["O", 0.7542, 0.5049, 0.5529], ["O", 0.1364, 0.8338, 0.3655], ["O", 0.5762, 0.7892, 0.473]]}, "run_times": ["r²SCAN and HSE06 on the channel's crystal in our DFT code (8 atoms): 26 s on 16 vCPUs (Intel Xeon).", "melt and quench of the insulator on the channel with PET-MAD, 10 runs (229 atoms): 848 to 2,642 s each on 16 vCPUs (AMD EPYC).", "r²SCAN relaxation of the stack in our DFT code, 10 runs (229 atoms): 116 to 246 s each on 16 vCPUs (AMD EPYC, Intel Xeon).", "melt, quench and vibrations of the glass with PET-MAD, on its energy's gradient, 6 runs (115 atoms): 2,402 to 2,588 s each on 4 vCPUs (Intel Xeon).", "r²SCAN relaxation of the glass in our DFT code, 6 runs (115 atoms): 101 to 586 s each on 16 vCPUs (AMD EPYC, Intel Xeon).", "levels of the glass in our DFT code, once with HSE06 and twice with dielectric-dependent PBE0, 6 runs (115 atoms): 175 to 391 s each on 16 vCPUs (AMD EPYC, Intel Xeon)."]}